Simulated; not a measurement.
{"formula": "MgRhPdZn", "space_group": "F-43m", "property": "relaxed structure and formation energy", "method": {"name": "r²SCAN", "program": "dft", "known_error": "On alloys and other crystals with few anions or none in our tests, it missed measured formation enthalpies by 0.05 eV per atom and volumes by 1.5% on average. Its competing phases and elements may have used one too. Put on one zero, their energies agreed within 0.13 meV per atom in nine of ten, but about one magnetic run in fifty ended in another state."}, "notes": ["A learned potential took the relaxation's first steps, and DFT finished it. No distortion of lower symmetry was looked for, except any that an order of spins or orbitals brings, so the crystal may be unstable against one.", "The hull is built from a list of measured and predicted phases of these elements, in the same method. Most of those were relaxed by a learned potential and then loosely by DFT, which in a few left the potential's cell as it was.", "In our tests the cohesive energies of 22 transition metals missed by 0.4 eV per atom on average, and a compound carries its elements' errors in proportion.", "The states at the Fermi level are averaged over about 0.1 eV.", "Our list of phases has no other structure of this formula, so none was compared."], "values": {"formation_energy_eV_per_atom": -0.598, "energy_above_hull_meV_per_atom": 1, "cohesive_energy_eV_per_atom": 3.78, "band_gap_eV": 0.0, "states_at_fermi_level_per_eV_per_atom": 0.29, "unenhanced_sommerfeld_coefficient_mJ_per_K2_per_mol_of_atoms": 0.67, "density_g_per_cm3": 8.74, "volume_Å3_per_atom": 14.19, "magnetic_order": "none", "dimensions_of_bonding": 3, "is_polar": false, "nearest_neighbours_Å": {"Mg–Pd": 2.64, "Mg–Rh": 2.64, "Rh–Zn": 2.64}, "neighbours": {"Mg": "4 Rh at 2.64 Å, 4 Pd at 2.64 Å and 6 Zn at 3.05 Å", "Rh": "4 Zn at 2.64 Å, 4 Mg at 2.64 Å and 6 Pd at 3.05 Å", "Pd": "4 Mg at 2.64 Å, 4 Zn at 2.64 Å and 6 Rh at 3.05 Å", "Zn": "4 Rh at 2.64 Å, 4 Pd at 2.64 Å and 6 Mg at 3.05 Å"}, "lowest_mixture_of_other_formulas": [{"formula": "Mg3RhPd2", "space_group": "Cmmm", "share_of_atoms": 0.5, "formation_energy_eV_per_atom": -0.676, "structure_is_by_analogy": true}, {"formula": "Rh3PdZn4", "space_group": "I4/mmm", "share_of_atoms": 0.333, "formation_energy_eV_per_atom": -0.501, "structure_is_by_analogy": true}, {"formula": "RhPdZn2", "space_group": "P4/mmm", "share_of_atoms": 0.167, "formation_energy_eV_per_atom": -0.563, "structure_is_from": "OQMD"}], "energy_above_that_mixture_meV_per_atom": 1}, "structure": {"cell": {"a": 6.101}, "sites": [["Mg", "4a", 0, 0, 0], ["Rh", "4c", 0.25, 0.25, 0.25], ["Pd", "4d", 0.75, 0.75, 0.75], ["Zn", "4b", 0.5, 0.5, 0.5]], "relaxed_in": "r²SCAN", "before_relaxation": {"source": "a calculated one from the Open Quantum Materials Database", "space_group": "F-43m", "cell": {"a": 6.17}, "sites": [["Mg", "4a", 0, 0, 0], ["Rh", "4c", 0.25, 0.25, 0.25], ["Pd", "4d", 0.75, 0.75, 0.75], ["Zn", "4b", 0.5, 0.5, 0.5]]}}, "notes_on_the_results": {"notes": ["The formation energy is relative to hcp Mg, fcc Rh, fcc Pd (ferromagnetic in r²SCAN, unlike the real metal; the moments lower that metal by about 10 meV per Pd atom) and hcp Zn.", "No lower state came from starting with parallel spins."]}, "run_times": {"relaxation_and_ground_state": ["The learned potential PET-MAD, first guess at the structure, which DFT may not use (4 atoms): 9 s on 4 vCPUs (Intel Xeon).", "r²SCAN single point, 4 runs (4 atoms): from 6 s (6×6×6 k-mesh, spin-polarised) to 7 s (8×8×8 k-mesh, spin-polarised, light settings) on 4 vCPUs (AMD EPYC), summing to 26 s.", "r²SCAN relaxation, 2 runs (4 atoms): 7 s (9×9×9 k-mesh, 3 steps) and 22 s (16×16×16 k-mesh, 5 steps) on 4 vCPUs (AMD EPYC).", "r²SCAN single point with band energies (4 atoms, 9×9×9 k-mesh, bands at 132 k-points): 11 s on 4 vCPUs (AMD EPYC).", "Together these used 5.0 vCPU-minutes."]}}